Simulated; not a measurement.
{"formula": "Ni2GaAl3", "space_group": "P-4m2", "property": "relaxed structure and formation energy", "method": {"name": "r²SCAN", "program": "dft", "known_error": "On alloys and other crystals with few anions or none in our tests, it missed measured formation enthalpies by 0.05 eV per atom and volumes by 1.5% on average. Its competing phases and elements may have used any of our builds. Put on one zero, their energies agreed within 0.13 meV per atom in nine of ten, but about one magnetic run in fifty ended in another state."}, "notes": ["A learned potential took the relaxation's first steps, and DFT finished it. No distortion of lower symmetry was looked for, except any that an order of spins or orbitals brings, so the crystal may be unstable against one.", "The hull is built from a list of measured and predicted phases of these elements, in the same method. Most of those were relaxed by a learned potential and then loosely by DFT, which in a few left the potential's cell as it was.", "In our tests the cohesive energies of 22 transition metals missed by 0.4 eV per atom on average, and a compound carries its elements' errors in proportion.", "The states at the Fermi level are averaged over about 0.1 eV.", "A label such as Al1 counts that element's sites, in the structure's order.", "The formation energy is relative to ferromagnetic fcc Ni, α-Ga and fcc Al.", "Our list of phases has no other structure of this formula, so none was compared."], "values": {"formation_energy_eV_per_atom": -0.423, "energy_above_hull_meV_per_atom": 110, "cohesive_energy_eV_per_atom": 4.24, "band_gap_eV": 0.0, "states_at_fermi_level_per_eV_per_atom": 0.41, "unenhanced_sommerfeld_coefficient_mJ_per_K2_per_mol_of_atoms": 0.96, "density_g_per_cm3": 4.99, "volume_Å3_per_atom": 14.87, "magnetic_order": "none", "dimensions_of_bonding": 3, "is_polar": false, "nearest_neighbours_Å": {"Ni–Al": 2.44, "Ni–Ga": 2.44}, "neighbours": {"Ni": "6 Al at 2.44 Å and 2 Ga at 2.44 Å", "Ga": "4 Ni at 2.44 Å and 6 Al (4 at 2.81 and 2 at 2.82 Å)", "Al1": "4 Ni at 2.44 Å, 4 Ga at 2.81 Å and 2 Al at 2.82 Å", "Al2": "4 Ni at 2.44 Å and 6 Al (4 at 2.81 and 2 at 2.82 Å)", "Al3": "4 Ni at 2.44 Å, 4 Al at 2.81 Å and 2 Ga at 2.82 Å"}, "shortest_distances_of_other_pairs_Å": {"Ni–Ni": 3.97, "Ga–Ga": 3.98}, "lowest_mixture_of_other_formulas": [{"formula": "Ni2Al3", "space_group": "P-3m1", "share_of_atoms": 0.833, "formation_energy_eV_per_atom": -0.64, "structure_is_from": "the Materials Project"}, {"formula": "Ga", "share_of_atoms": 0.167}], "energy_above_that_mixture_meV_per_atom": 110}, "structure": {"cell": {"a": 3.98, "c": 5.633}, "sites": [["Ni", "2g", 0, 0.5, 0.2509], ["Ga", "1a", 0, 0, 0], ["Al", "1b", 0.5, 0.5, 0], ["Al", "1c", 0.5, 0.5, 0.5], ["Al", "1d", 0, 0, 0.5]], "relaxed_in": "r²SCAN", "before_relaxation": {"source": "a calculated one from the Open Quantum Materials Database", "space_group": "P-4m2", "cell": {"a": 4.013, "c": 5.676}, "sites": [["Ni", "2g", 0, 0.5, 0.2512], ["Ga", "1a", 0, 0, 0], ["Al", "1b", 0.5, 0.5, 0], ["Al", "1c", 0.5, 0.5, 0.5], ["Al", "1d", 0, 0, 0.5]]}}, "notes_on_the_results": {"notes": ["No lower state came from starting with parallel spins."]}, "run_times": {"relaxation_and_ground_state": ["The learned potential PET-OMat, first guess at the structure, which DFT may not use (6 atoms): 15 s on 4 vCPUs (AMD EPYC).", "r²SCAN single point, 5 runs (6 atoms): from 5 s (392 k-points, light settings) to 16 s (972 k-points) on 4 vCPUs, summing to 51 s.", "r²SCAN relaxation (6 atoms, 400 k-points, 5 steps): 20 s on 4 vCPUs (Intel Xeon).", "r²SCAN single point with band energies (6 atoms, 490 k-points, bands at 233 k-points): 19 s on 4 vCPUs (Intel Xeon).", "Together these used 7.0 vCPU-minutes."]}}